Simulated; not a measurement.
{"subject": "A step of wet etching: the Si–N bond of SiF₂–NH in the ring SiF₂NH(SiH₂NH), attacked in water by HF, with 3 further water molecules", "context": "The cluster is a free molecule that stands for one site of silicon nitride, with no lattice to hold it. The etchant is met in dilute HF. Clusters and etchants are crossed systematically, so this needn't be a workable etch, and one step's rate isn't a film's etch rate.", "cluster_smiles": "F[Si:1]1(F)N[SiH2][NH:2]1", "etchant_smiles": "[FH:3]", "numbered_atoms": "1 is the centre, 2 leaves it, and 3 or an atom like it attacks. Protons on N, O, S and halogens are free to move, so the names are of the starting forms.", "total_charge": 0, "method": {"search": "A learned potential (OrbMol-v2), with a correction for the solvent that we fitted to DFT, searched at random for the complexes, intermediates and saddles, with protons passing directly or by way of the other molecules. It kept only paths on which the named etchant breaks the named bond, though a water may bind the centre too, and which leave the cluster's other bonds whole. So an attack by another of the molecules, on another bond or on a capping group may be faster. Most of that search ran on a quicker network that we taught to copy the potential, which then refined the lowest. All structures are closed shells, so no path by way of radicals, or of the solid's own electrons and holes, was searched.", "structures_and_vibrations": "B3LYP-D4 in PySCF, in a C-PCM continuum of water with SMD's radii (but at least 2 Å for metals), then converged the lowest candidates, followed each saddle downhill to both its ends by relaxations in short steps, and gave the vibrations, by differences of its forces. Its basis is def2-SVP on H to F, and def2-TZVP on heavier atoms without the main groups' f functions, with diffuse functions on N, chalcogens and halogens. Every structure, vibration and energy here is from DFT or beyond. ", "energies": "Final energies are single points by PySCF, in the def2-TZVPD basis with density fitting, in SMD's continuum of water at 25 °C, with SMD18's radii for Br and I and at least 2 Å for each metal. Elements past Kr have def2's scalar-relativistic core potentials, and there is no other relativity, no spin–orbit coupling and no counterpoise correction. The second continuum is C-PCM, with 1.2 times the van der Waals radii (1.32 Å for H, and at least 2.4 Å for metals) and no surface tensions. The values in a vacuum are on the same structures. There most ions with two or more negative charges don't bind their last electrons, which only the basis holds in. CCSD(T) is a composite estimate of its basis limit in a vacuum, with ωB97M-V's solvation energy added: Hartree–Fock in quadruple zeta, MP2's correlation extrapolated from triple and quadruple zeta (both by PySCF), and Psi4's DLPNO-CCSD(T) less its local MP2 in triple zeta, with its normal cut-offs, but for a tight one on pairs and looser ones on triples. The bases are jun-cc-pV(n+d)Z for H, B to F and Al to Cl, cc-pwCVnZ for the d block, and aug-cc-pwCVnZ less its highest diffuse shell for the heavier p block, with core potentials from Cu on. The d block's outer cores and the heavier p block's d shells are correlated, and other cores are frozen. On 14 small reactions of ours, the local approximation was 0.014 eV (0.6% of their mean size) from canonical CCSD(T) on average, and at most 0.04 eV (3%), and bound every complex a little too weakly. ωB97M-V was repeated in def2-QZVPPD, as a check of the basis. Psi4 repeated ωB97M-V as a second code, with PCMSolver's IEF-PCM on the same spheres, in the median of five tilings. It began from PySCF's orbitals in a small basis, and took from PySCF SMD's surface tensions and any core potentials' integrals.", "charges_and_bond_orders": "Charges, Wiberg's bond orders (both in intrinsic atomic orbitals) and frontier levels are ωB97M-V's in SMD. Atoms are numbered by their lines in that point's own structure, and angles are in degrees.", "free_energies": "A free energy adds to each method's energy the zero-point and thermal terms of a rigid rotor and harmonic oscillator, with Grimme's free-rotor entropy for soft modes, at 1 mol/L. Each state is the lowest arrangement that was found for it, with no symmetry number or entropy of conformers, so values are for one bond. Changes of conformer and of hydrogen bonds, the moves of protons away from an intermediate's centre or within the reactants' and products' complexes, and a metal's uptake of water are all taken to be fast.", "barriers_and_rates": "The barrier is the largest rise in free energy along the path, from the separate reactants, their complex, or any intermediate that is reached before that rise's top. B3LYP-D4, with estimated thermal terms, judges which minima off the path are so reached. But where such a minimum seemed deep enough to raise the barrier, and its way in lay within about 30 kJ/mol of that top, ωB97M-V at 25 °C settles it for all methods. Every method's barrier is along the path that is lowest by ωB97M-V, which needn't be its own lowest. Rates are Eyring's, with no tunnelling or recrossing. The continuum is that of pure water at 25 °C at every temperature, which is a rough stand-in for a hot or concentrated bath, and its own entropy is counted in the energy. Bringing molecules together costs a gas's entropy here, so a barrier from the separate reactants probably grows too fast with temperature, by roughly 15 kJ/mol in 100 K, and these rates give no reliable activation energy."}, "known_errors": "These calculations missed their check against measurements, in every method. On 31 measured rates of molecules in water, ωB97M-V's barriers are 13 kJ/mol (17%) off on average, which is over a hundredfold in rate. It orders 49 of 53 clearly different pairs of molecules' rates rightly, but its differences are about as far off as the measured ones are large. Against 19 etch rates of Si, Ge and their compounds, each taken as one site's barrier, it's 27 kJ/mol (30%) off, and orders only 16 of 21 clear pairs rightly, so it doesn't predict selectivities. Its 22 activation energies are 30 kJ/mol (51%) too low on average. No molecule tested an oxidation, fluoride's attack on Si, or any bond of Si or Ge but Si–O, and nothing tested HfO₂, ZrO₂, a low-k film or any III–V compound but AlN. For Si–N bonds, ωB97M-V's barriers are 38 kJ/mol (40%) too low on average against six etch rates of silicon nitride, and they wrongly make it faster than silica in dilute HF. In our own tests, three new searches in place of the one, with an earlier and less thorough way of following them up, moved 102 barriers by 4 kJ/mol (6%) on average, 13 of them by over 10, and by at most 26. Converging and vibrating the structures again in a triple-zeta basis on every atom moved 21 smaller cases' barriers by 1.2 kJ/mol (1.4%) on average, and by at most 4. The forces leave out the grid's response. Adding it, on a finer grid, moved 34 structures' free energies by 0.3 kJ/mol on average (0.4% of a typical barrier), and by at most 3.", "separate_reactants": {"about": "The zero of every level is the cluster alone at 1 mol/L, and the etchant together with its waters at 1 mol/L, each in the continuum.", "cluster": {"centre": "Si2", "centre's_charge": 1.96, "centre's_neighbours": [{"atoms": "Si2–N6", "group": "NH(Si), which leaves", "length_ang": 1.693, "bond_order": 0.81, "charge": -1.22, "hydrogen_bonds_accepted": 0}, {"atoms": "Si2–F1", "group": "F", "length_ang": 1.607, "bond_order": 0.64, "charge": -0.57, "hydrogen_bonds_accepted": 0, "angle_from_the_leaving_atom": 117}, {"atoms": "Si2–F3", "group": "F", "length_ang": 1.607, "bond_order": 0.64, "charge": -0.57, "hydrogen_bonds_accepted": 0, "angle_from_the_leaving_atom": 117}, {"atoms": "Si2–N4", "group": "NH(Si)", "length_ang": 1.693, "bond_order": 0.81, "charge": -1.22, "hydrogen_bonds_accepted": 0, "angle_from_the_leaving_atom": 89}], "highest_filled_eV": -9.941, "lowest_empty_eV": 0.866}, "etchant_with_its_waters": {"molecules": "HF + 3 H₂O", "highest_filled_eV": -11.694}}, "mechanism": "associative: the centre takes a new group, and the bond breaks afterwards", "lowest_path_found": [{"point": "the reactants' complex", "molecules": "Si₂H₄N₂F₂ + HF + 3 H₂O", "free_energy_at_25_C_kJ_per_mol": {"ωB97M-V": 31.2, "PBE0-D3(BJ)": 26.9, "r²SCAN-D4": 27.8, "LC-ωPBE-D3(BJ)": 30.1, "CCSD(T)": 33.0, "ωB97M-V in C-PCM": 34.2}, "energy_without_thermal_terms_by_ωB97M-V_kJ_per_mol": -19.1, "centre": "Si2", "centre's_charge": 1.95, "centre's_neighbours": [{"atoms": "Si2–N6", "group": "NH(Si), which leaves", "length_ang": 1.691, "bond_order": 0.83, "charge": -1.21, "hydrogen_bonds_accepted": 0}, {"atoms": "Si2–F1", "group": "F", "length_ang": 1.604, "bond_order": 0.65, "charge": -0.57, "hydrogen_bonds_accepted": 0, "angle_from_the_leaving_atom": 118}, {"atoms": "Si2–F3", "group": "F", "length_ang": 1.603, "bond_order": 0.64, "charge": -0.57, "hydrogen_bonds_accepted": 0, "angle_from_the_leaving_atom": 116}, {"atoms": "Si2–N4", "group": "NH(Si)", "length_ang": 1.709, "bond_order": 0.78, "charge": -1.21, "hydrogen_bonds_accepted": 1, "angle_from_the_leaving_atom": 90}], "imaginary_modes_counted_as_real_per_cm": ["16i"]}, {"point": "saddle 1", "what": "Between the two ends of its descents, Si2–F7 forms and H15 moves from F7 to O8.", "unstable_mode_per_cm": "197i", "that_mode_mostly_changes": ["Si2–F7", "O8–H15", "F7–H15"], "free_energy_at_25_C_kJ_per_mol": {"ωB97M-V": 32.4, "PBE0-D3(BJ)": 33.2, "r²SCAN-D4": 25.8, "LC-ωPBE-D3(BJ)": 34.6, "CCSD(T)": 39.5, "ωB97M-V in C-PCM": 37.2}, "energy_without_thermal_terms_by_ωB97M-V_kJ_per_mol": -14.0, "centre": "Si2", "centre's_charge": 1.92, "centre's_neighbours": [{"atoms": "Si2–N6", "group": "NH(Si), which leaves", "length_ang": 1.722, "bond_order": 0.77, "charge": -1.19, "hydrogen_bonds_accepted": 1}, {"atoms": "Si2–F1", "group": "F", "length_ang": 1.61, "bond_order": 0.63, "charge": -0.58, "hydrogen_bonds_accepted": 0, "angle_from_the_leaving_atom": 123}, {"atoms": "Si2–F3", "group": "F", "length_ang": 1.611, "bond_order": 0.63, "charge": -0.58, "hydrogen_bonds_accepted": 0, "angle_from_the_leaving_atom": 122}, {"atoms": "Si2–N4", "group": "NH(Si)", "length_ang": 1.727, "bond_order": 0.75, "charge": -1.22, "hydrogen_bonds_accepted": 0, "angle_from_the_leaving_atom": 87}, {"atoms": "Si2–F7", "group": "F", "length_ang": 2.349, "bond_order": 0.16, "charge": -0.59, "hydrogen_bonds_accepted": 1, "angle_from_the_leaving_atom": 81}], "other_changing_bonds": [{"atoms": "F7–H15", "length_ang": 1.137, "bond_order": 0.41}, {"atoms": "O8–H15", "length_ang": 1.213, "bond_order": 0.42}]}, {"point": "intermediate 1", "what": "an adduct", "molecules": "Si₂H₄N₂F₃⁻ + H₃O⁺ + 2 H₂O", "free_energy_at_25_C_kJ_per_mol": {"ωB97M-V": 18.6, "PBE0-D3(BJ)": 15.7, "r²SCAN-D4": 7.1, "LC-ωPBE-D3(BJ)": 18.6, "CCSD(T)": 26.5, "ωB97M-V in C-PCM": 30.0}, "energy_without_thermal_terms_by_ωB97M-V_kJ_per_mol": -40.3, "centre": "Si2", "centre's_charge": 1.91, "centre's_neighbours": [{"atoms": "Si2–N6", "group": "NH(Si), which leaves", "length_ang": 1.777, "bond_order": 0.69, "charge": -1.18, "hydrogen_bonds_accepted": 1}, {"atoms": "Si2–F1", "group": "F", "length_ang": 1.651, "bond_order": 0.58, "charge": -0.61, "hydrogen_bonds_accepted": 0, "angle_from_the_leaving_atom": 126}, {"atoms": "Si2–F3", "group": "F", "length_ang": 1.651, "bond_order": 0.57, "charge": -0.61, "hydrogen_bonds_accepted": 0, "angle_from_the_leaving_atom": 126}, {"atoms": "Si2–N4", "group": "NH(Si)", "length_ang": 1.799, "bond_order": 0.65, "charge": -1.22, "hydrogen_bonds_accepted": 0, "angle_from_the_leaving_atom": 82}, {"atoms": "Si2–F7", "group": "F", "length_ang": 1.748, "bond_order": 0.47, "charge": -0.61, "hydrogen_bonds_accepted": 1, "angle_from_the_leaving_atom": 90}]}, {"point": "saddle 2", "what": "Between the two ends of its descents, H18 moves from O9 to O10 and H21 moves from O10 to N6.", "unstable_mode_per_cm": "505i", "that_mode_mostly_changes": ["O10–H18", "O9–H18"], "free_energy_at_25_C_kJ_per_mol": {"ωB97M-V": 15.7, "PBE0-D3(BJ)": 10.8, "r²SCAN-D4": 1.6, "LC-ωPBE-D3(BJ)": 14.4, "CCSD(T)": 24.3, "ωB97M-V in C-PCM": 26.0}, "energy_without_thermal_terms_by_ωB97M-V_kJ_per_mol": -38.6, "note": "By ωB97M-V, with the thermal terms, it lies under a neighbouring minimum, and so is no barrier from that side.", "centre": "Si2", "centre's_charge": 1.92, "centre's_neighbours": [{"atoms": "Si2–N6", "group": "NH(Si), which leaves", "length_ang": 1.787, "bond_order": 0.68, "charge": -1.17, "hydrogen_bonds_accepted": 1}, {"atoms": "Si2–F1", "group": "F", "length_ang": 1.652, "bond_order": 0.58, "charge": -0.61, "hydrogen_bonds_accepted": 0, "angle_from_the_leaving_atom": 127}, {"atoms": "Si2–F3", "group": "F", "length_ang": 1.649, "bond_order": 0.58, "charge": -0.61, "hydrogen_bonds_accepted": 0, "angle_from_the_leaving_atom": 124}, {"atoms": "Si2–N4", "group": "NH(Si)", "length_ang": 1.798, "bond_order": 0.66, "charge": -1.22, "hydrogen_bonds_accepted": 0, "angle_from_the_leaving_atom": 82}, {"atoms": "Si2–F7", "group": "F", "length_ang": 1.742, "bond_order": 0.47, "charge": -0.61, "hydrogen_bonds_accepted": 1, "angle_from_the_leaving_atom": 90}], "other_changing_bonds": [{"atoms": "N6–H21", "length_ang": 1.669, "bond_order": 0.16}, {"atoms": "O9–H18", "length_ang": 1.192, "bond_order": 0.43}, {"atoms": "O10–H18", "length_ang": 1.224, "bond_order": 0.4}, {"atoms": "O10–H21", "length_ang": 1.027, "bond_order": 0.67}]}, {"point": "intermediate 2", "what": "an adduct", "molecules": "Si₂H₅N₂F₃ + 3 H₂O", "free_energy_at_25_C_kJ_per_mol": {"ωB97M-V": -75.2, "PBE0-D3(BJ)": -71.8, "r²SCAN-D4": -76.6, "LC-ωPBE-D3(BJ)": -73.8, "CCSD(T)": -75.6, "ωB97M-V in C-PCM": -73.3}, "energy_without_thermal_terms_by_ωB97M-V_kJ_per_mol": -134.0, "note": "It's the same molecule as intermediate 3, but for its conformer and any protons away from the centre, with a like group named as the one that leaves. So no saddle need be crossed between them.", "centre": "Si2", "centre's_charge": 1.97, "centre's_neighbours": [{"atoms": "Si2–N6", "group": "NH₂(Si), which leaves", "length_ang": 2.032, "bond_order": 0.4, "charge": -0.98, "hydrogen_bonds_accepted": 0}, {"atoms": "Si2–F1", "group": "F", "length_ang": 1.626, "bond_order": 0.6, "charge": -0.59, "hydrogen_bonds_accepted": 0, "angle_from_the_leaving_atom": 89}, {"atoms": "Si2–F3", "group": "F", "length_ang": 1.661, "bond_order": 0.56, "charge": -0.62, "hydrogen_bonds_accepted": 0, "angle_from_the_leaving_atom": 175}, {"atoms": "Si2–N4", "group": "NH(Si)", "length_ang": 1.731, "bond_order": 0.76, "charge": -1.19, "hydrogen_bonds_accepted": 1, "angle_from_the_leaving_atom": 79}, {"atoms": "Si2–F7", "group": "F", "length_ang": 1.627, "bond_order": 0.6, "charge": -0.59, "hydrogen_bonds_accepted": 0, "angle_from_the_leaving_atom": 89}]}, {"point": "saddle 3", "what": "Between the two ends of its descents, Si2–N6 breaks.", "unstable_mode_per_cm": "169i", "that_mode_mostly_changes": ["Si2–N6"], "free_energy_at_25_C_kJ_per_mol": {"ωB97M-V": -75.6, "PBE0-D3(BJ)": -68.6, "r²SCAN-D4": -75.6, "LC-ωPBE-D3(BJ)": -68.9, "CCSD(T)": -75.9, "ωB97M-V in C-PCM": -74.6}, "energy_without_thermal_terms_by_ωB97M-V_kJ_per_mol": -126.5, "note": "By ωB97M-V, with the thermal terms, it lies under a neighbouring minimum, and so is no barrier from that side.", "centre": "Si2", "centre's_charge": 2.02, "centre's_neighbours": [{"atoms": "Si2–N6", "group": "NH₂(Si), which leaves", "length_ang": 2.512, "bond_order": 0.17, "charge": -1.02, "hydrogen_bonds_accepted": 0}, {"atoms": "Si2–F1", "group": "F", "length_ang": 1.603, "bond_order": 0.64, "charge": -0.57, "hydrogen_bonds_accepted": 0, "angle_from_the_leaving_atom": 83}, {"atoms": "Si2–F3", "group": "F", "length_ang": 1.62, "bond_order": 0.61, "charge": -0.59, "hydrogen_bonds_accepted": 0, "angle_from_the_leaving_atom": 175}, {"atoms": "Si2–N4", "group": "NH(Si)", "length_ang": 1.697, "bond_order": 0.82, "charge": -1.21, "hydrogen_bonds_accepted": 1, "angle_from_the_leaving_atom": 72}, {"atoms": "Si2–F7", "group": "F", "length_ang": 1.601, "bond_order": 0.64, "charge": -0.57, "hydrogen_bonds_accepted": 0, "angle_from_the_leaving_atom": 83}]}, {"point": "the products' complex", "molecules": "Si₂H₇N₂OF₃ + 2 H₂O", "free_energy_at_25_C_kJ_per_mol": {"ωB97M-V": -138.4, "PBE0-D3(BJ)": -127.1, "r²SCAN-D4": -141.1, "LC-ωPBE-D3(BJ)": -134.5, "CCSD(T)": -135.9, "ωB97M-V in C-PCM": -134.8}, "energy_without_thermal_terms_by_ωB97M-V_kJ_per_mol": -209.0, "centre": "Si2", "centre's_charge": 1.96, "centre's_neighbours": [{"atoms": "Si2–N6", "group": "NH₃(Si), which leaves", "length_ang": 3.77, "bond_order": 0, "charge": -0.8, "hydrogen_bonds_accepted": 0}, {"atoms": "Si2–F1", "group": "F", "length_ang": 1.642, "bond_order": 0.59, "charge": -0.6, "hydrogen_bonds_accepted": 0}, {"atoms": "Si2–F3", "group": "F", "length_ang": 1.703, "bond_order": 0.51, "charge": -0.65, "hydrogen_bonds_accepted": 0}, {"atoms": "Si2–N4", "group": "NH(Si)", "length_ang": 1.735, "bond_order": 0.72, "charge": -1.19, "hydrogen_bonds_accepted": 0}, {"atoms": "Si2–F7", "group": "F", "length_ang": 1.736, "bond_order": 0.45, "charge": -0.63, "hydrogen_bonds_accepted": 1}, {"atoms": "Si2–O10", "group": "OH", "length_ang": 1.68, "bond_order": 0.68, "charge": -0.89, "hydrogen_bonds_accepted": 1}]}], "barrier": {"at_25_C_kJ_per_mol": {"ωB97M-V": 32.4, "PBE0-D3(BJ)": 33.2, "r²SCAN-D4": 27.8, "LC-ωPBE-D3(BJ)": 34.6, "CCSD(T)": 39.5, "ωB97M-V in C-PCM": 37.2}, "range_over_the_methods_kJ_per_mol": 11.7, "that_range_as_percent_of_ωB97M-V's_barrier": 36, "by_ωB97M-V_it_runs": "from the separate reactants to saddle 1", "its_parts_by_ωB97M-V_kJ_per_mol": {"energy_in_a_vacuum": -0.2, "the_continuum": -13.8, "zero_point_energy": 0.3, "thermal_enthalpy": 1.7, "minus_T_times_entropy": 44.4}, "the_same_rise_by_the_structures'_B3LYP-D4_kJ_per_mol": 32.3, "the_same_rise_in_repeats_kJ_per_mol": {"ωB97M-V/def2-QZVPPD": 34.9, "ωB97M-V by Psi4": 32.4}}, "rates": [{"celsius": 25, "barrier_by_ωB97M-V_kJ_per_mol": 32.4, "log10_of_the_rate_per_second_with_1_mol_per_L_of_etchant": {"ωB97M-V": 7.1, "PBE0-D3(BJ)": 7.0, "r²SCAN-D4": 7.9, "LC-ωPBE-D3(BJ)": 6.7, "CCSD(T)": 5.9, "ωB97M-V in C-PCM": 6.3}, "log10_of_the_dilute_rate_constant_from_the_separate_reactants_by_ωB97M-V_L_per_mol_s": 7.1}, {"celsius": 80, "barrier_by_ωB97M-V_kJ_per_mol": 41.5, "log10_of_the_rate_per_second_with_1_mol_per_L_of_etchant": {"ωB97M-V": 6.7, "PBE0-D3(BJ)": 6.6, "r²SCAN-D4": 7.5, "LC-ωPBE-D3(BJ)": 6.4, "CCSD(T)": 5.7, "ωB97M-V in C-PCM": 6.0}}], "another_path": {"mechanism": "associative: the centre takes a new group, and the bond breaks afterwards", "points": ["the reactants' complex", {"point": "saddle 4", "what": "Between the two ends of its descents, Si2–F7 forms, H15 moves from F7 to O10, H16 moves from O8 to O9, H18 moves from O9 to N4 and H21 moves from O10 to O8.", "unstable_mode_per_cm": "194i", "that_mode_mostly_changes": ["Si2–F7", "O10–H15", "F7–H15"], "free_energy_at_25_C_kJ_per_mol": {"ωB97M-V": 38.0, "PBE0-D3(BJ)": 39.9, "r²SCAN-D4": 30.7, "LC-ωPBE-D3(BJ)": 40.0, "CCSD(T)": 47.0, "ωB97M-V in C-PCM": 42.0}, "energy_without_thermal_terms_by_ωB97M-V_kJ_per_mol": -16.7, "centre": "Si2", "centre's_charge": 1.91, "centre's_neighbours": [{"atoms": "Si2–N6", "group": "NH(Si), which leaves", "length_ang": 1.704, "bond_order": 0.82, "charge": -1.2, "hydrogen_bonds_accepted": 0}, {"atoms": "Si2–F1", "group": "F", "length_ang": 1.614, "bond_order": 0.62, "charge": -0.58, "hydrogen_bonds_accepted": 0, "angle_from_the_leaving_atom": 127}, {"atoms": "Si2–F3", "group": "F", "length_ang": 1.611, "bond_order": 0.63, "charge": -0.58, "hydrogen_bonds_accepted": 0, "angle_from_the_leaving_atom": 121}, {"atoms": "Si2–N4", "group": "NH(Si)", "length_ang": 1.753, "bond_order": 0.7, "charge": -1.2, "hydrogen_bonds_accepted": 1, "angle_from_the_leaving_atom": 86}, {"atoms": "Si2–F7", "group": "FH", "length_ang": 2.262, "bond_order": 0.18, "charge": -0.56, "hydrogen_bonds_accepted": 0, "angle_from_the_leaving_atom": 82}], "other_changing_bonds": [{"atoms": "F7–H15", "length_ang": 1.11, "bond_order": 0.44}, {"atoms": "O10–H15", "length_ang": 1.247, "bond_order": 0.38}]}, {"point": "intermediate 3", "what": "an adduct", "molecules": "Si₂H₅N₂F₃ + 3 H₂O", "free_energy_at_25_C_kJ_per_mol": {"ωB97M-V": -74.8, "PBE0-D3(BJ)": -71.3, "r²SCAN-D4": -76.2, "LC-ωPBE-D3(BJ)": -73.3, "CCSD(T)": -75.1, "ωB97M-V in C-PCM": -72.6}, "energy_without_thermal_terms_by_ωB97M-V_kJ_per_mol": -134.4, "note": "It's the same molecule as intermediate 2, but for its conformer and any protons away from the centre, with a like group named as the one that leaves. So no saddle need be crossed between them.", "centre": "Si2", "centre's_charge": 1.97, "centre's_neighbours": [{"atoms": "Si2–N6", "group": "NH(Si), which leaves", "length_ang": 1.731, "bond_order": 0.76, "charge": -1.2, "hydrogen_bonds_accepted": 1}, {"atoms": "Si2–F1", "group": "F", "length_ang": 1.625, "bond_order": 0.6, "charge": -0.59, "hydrogen_bonds_accepted": 0, "angle_from_the_leaving_atom": 122}, {"atoms": "Si2–F3", "group": "F", "length_ang": 1.627, "bond_order": 0.6, "charge": -0.59, "hydrogen_bonds_accepted": 0, "angle_from_the_leaving_atom": 124}, {"atoms": "Si2–N4", "group": "NH₂(Si)", "length_ang": 2.032, "bond_order": 0.4, "charge": -0.98, "hydrogen_bonds_accepted": 0, "angle_from_the_leaving_atom": 79}, {"atoms": "Si2–F7", "group": "F", "length_ang": 1.661, "bond_order": 0.56, "charge": -0.62, "hydrogen_bonds_accepted": 0, "angle_from_the_leaving_atom": 96}]}, "intermediate 2", "saddle 3", "the products' complex"], "barrier_at_25_C_kJ_per_mol": {"ωB97M-V": 38.0, "PBE0-D3(BJ)": 39.9, "r²SCAN-D4": 30.7, "LC-ωPBE-D3(BJ)": 40.0, "CCSD(T)": 47.0, "ωB97M-V in C-PCM": 42.0}}, "a_third_path": {"mechanism": "associative: the centre takes a new group, and the bond breaks afterwards", "points": ["the reactants' complex", {"point": "saddle 5", "what": "Between the two ends of its descents, Si2–O8 forms.", "unstable_mode_per_cm": "55i", "that_mode_mostly_changes": ["Si2–O8"], "free_energy_at_25_C_kJ_per_mol": {"ωB97M-V": 35.7, "PBE0-D3(BJ)": 37.6, "r²SCAN-D4": 36.1, "LC-ωPBE-D3(BJ)": 38.4, "CCSD(T)": 37.8, "ωB97M-V in C-PCM": 35.4}, "energy_without_thermal_terms_by_ωB97M-V_kJ_per_mol": -15.0, "centre": "Si2", "centre's_charge": 1.92, "centre's_neighbours": [{"atoms": "Si2–N6", "group": "NH(Si), which leaves", "length_ang": 1.72, "bond_order": 0.77, "charge": -1.19, "hydrogen_bonds_accepted": 1}, {"atoms": "Si2–F1", "group": "F", "length_ang": 1.609, "bond_order": 0.63, "charge": -0.57, "hydrogen_bonds_accepted": 0, "angle_from_the_leaving_atom": 122}, {"atoms": "Si2–F3", "group": "F", "length_ang": 1.609, "bond_order": 0.63, "charge": -0.57, "hydrogen_bonds_accepted": 0, "angle_from_the_leaving_atom": 121}, {"atoms": "Si2–N4", "group": "NH(Si)", "length_ang": 1.719, "bond_order": 0.77, "charge": -1.21, "hydrogen_bonds_accepted": 0, "angle_from_the_leaving_atom": 87}, {"atoms": "Si2–O8", "group": "OH₂", "length_ang": 2.537, "bond_order": 0.14, "charge": -0.77, "hydrogen_bonds_accepted": 0, "angle_from_the_leaving_atom": 79}], "other_imaginary_modes_counted_as_real_per_cm": ["3i"]}, {"point": "intermediate 4", "what": "an adduct", "molecules": "Si₂H₆N₂OF₂ + HF + 2 H₂O", "free_energy_at_25_C_kJ_per_mol": {"ωB97M-V": 23.3, "PBE0-D3(BJ)": 19.0, "r²SCAN-D4": 13.7, "LC-ωPBE-D3(BJ)": 19.3, "CCSD(T)": 29.4, "ωB97M-V in C-PCM": 28.5}, "energy_without_thermal_terms_by_ωB97M-V_kJ_per_mol": -33.7, "centre": "Si2", "centre's_charge": 1.9, "centre's_neighbours": [{"atoms": "Si2–N6", "group": "NH(Si), which leaves", "length_ang": 1.731, "bond_order": 0.77, "charge": -1.19, "hydrogen_bonds_accepted": 1}, {"atoms": "Si2–F1", "group": "F", "length_ang": 1.629, "bond_order": 0.6, "charge": -0.59, "hydrogen_bonds_accepted": 0, "angle_from_the_leaving_atom": 128}, {"atoms": "Si2–F3", "group": "F", "length_ang": 1.628, "bond_order": 0.6, "charge": -0.59, "hydrogen_bonds_accepted": 0, "angle_from_the_leaving_atom": 123}, {"atoms": "Si2–N4", "group": "NH(Si)", "length_ang": 1.854, "bond_order": 0.58, "charge": -1.12, "hydrogen_bonds_accepted": 1, "angle_from_the_leaving_atom": 84}, {"atoms": "Si2–O8", "group": "OH₂", "length_ang": 1.895, "bond_order": 0.41, "charge": -0.7, "hydrogen_bonds_accepted": 0, "angle_from_the_leaving_atom": 89}]}, {"point": "saddle 6", "what": "Between the two ends of its descents, H19 moves from O9 to N6 and H21 moves from O10 to O9.", "unstable_mode_per_cm": "612i", "that_mode_mostly_changes": ["N6–H19", "O9–H19"], "free_energy_at_25_C_kJ_per_mol": {"ωB97M-V": 39.2, "PBE0-D3(BJ)": 29.2, "r²SCAN-D4": 23.1, "LC-ωPBE-D3(BJ)": 31.4, "CCSD(T)": 44.1, "ωB97M-V in C-PCM": 39.6}, "energy_without_thermal_terms_by_ωB97M-V_kJ_per_mol": -9.0, "centre": "Si2", "centre's_charge": 1.91, "centre's_neighbours": [{"atoms": "Si2–N6", "group": "NH(Si), which leaves", "length_ang": 1.897, "bond_order": 0.53, "charge": -1.13, "hydrogen_bonds_accepted": 1}, {"atoms": "Si2–F1", "group": "F", "length_ang": 1.641, "bond_order": 0.59, "charge": -0.6, "hydrogen_bonds_accepted": 0, "angle_from_the_leaving_atom": 93}, {"atoms": "Si2–F3", "group": "F", "length_ang": 1.681, "bond_order": 0.53, "charge": -0.64, "hydrogen_bonds_accepted": 0, "angle_from_the_leaving_atom": 175}, {"atoms": "Si2–N4", "group": "NH(Si)", "length_ang": 1.728, "bond_order": 0.79, "charge": -1.19, "hydrogen_bonds_accepted": 0, "angle_from_the_leaving_atom": 82}, {"atoms": "Si2–O10", "group": "OH₂", "length_ang": 1.752, "bond_order": 0.53, "charge": -0.71, "hydrogen_bonds_accepted": 0, "angle_from_the_leaving_atom": 90}], "other_changing_bonds": [{"atoms": "N6–H19", "length_ang": 1.405, "bond_order": 0.33}, {"atoms": "O9–H19", "length_ang": 1.132, "bond_order": 0.51}, {"atoms": "O9–H21", "length_ang": 1.59, "bond_order": 0.16}]}, {"point": "intermediate 5", "what": "an adduct", "molecules": "Si₂H₆N₂OF₂ + HF + 2 H₂O", "free_energy_at_25_C_kJ_per_mol": {"ωB97M-V": -62.9, "PBE0-D3(BJ)": -61.5, "r²SCAN-D4": -67.4, "LC-ωPBE-D3(BJ)": -61.8, "CCSD(T)": -60.0, "ωB97M-V in C-PCM": -62.6}, "energy_without_thermal_terms_by_ωB97M-V_kJ_per_mol": -122.2, "centre": "Si2", "centre's_charge": 1.93, "centre's_neighbours": [{"atoms": "Si2–N6", "group": "NH₂(Si), which leaves", "length_ang": 2.229, "bond_order": 0.29, "charge": -0.99, "hydrogen_bonds_accepted": 0}, {"atoms": "Si2–F1", "group": "F", "length_ang": 1.628, "bond_order": 0.6, "charge": -0.59, "hydrogen_bonds_accepted": 0, "angle_from_the_leaving_atom": 85}, {"atoms": "Si2–F3", "group": "F", "length_ang": 1.653, "bond_order": 0.56, "charge": -0.62, "hydrogen_bonds_accepted": 0, "angle_from_the_leaving_atom": 174}, {"atoms": "Si2–N4", "group": "NH(Si)", "length_ang": 1.718, "bond_order": 0.78, "charge": -1.21, "hydrogen_bonds_accepted": 0, "angle_from_the_leaving_atom": 76}, {"atoms": "Si2–O10", "group": "OH", "length_ang": 1.645, "bond_order": 0.73, "charge": -0.89, "hydrogen_bonds_accepted": 1, "angle_from_the_leaving_atom": 90}]}, {"point": "saddle 7", "what": "Between the two ends of its descents, H16 moves from F7 to O8, H19 moves from O8 to O9 and H21 moves from O9 to N4.", "unstable_mode_per_cm": "973i", "that_mode_mostly_changes": ["N4–H21", "O9–H21"], "free_energy_at_25_C_kJ_per_mol": {"ωB97M-V": 5.8, "PBE0-D3(BJ)": -4.8, "r²SCAN-D4": -13.7, "LC-ωPBE-D3(BJ)": -4.1, "CCSD(T)": 17.1, "ωB97M-V in C-PCM": 13.9}, "energy_without_thermal_terms_by_ωB97M-V_kJ_per_mol": -51.7, "centre": "Si2", "centre's_charge": 1.94, "centre's_neighbours": [{"atoms": "Si2–N6", "group": "NH₂(Si), which leaves", "length_ang": 2.049, "bond_order": 0.4, "charge": -1.0, "hydrogen_bonds_accepted": 0}, {"atoms": "Si2–F1", "group": "F", "length_ang": 1.659, "bond_order": 0.55, "charge": -0.62, "hydrogen_bonds_accepted": 0, "angle_from_the_leaving_atom": 171}, {"atoms": "Si2–F3", "group": "F", "length_ang": 1.622, "bond_order": 0.61, "charge": -0.59, "hydrogen_bonds_accepted": 0, "angle_from_the_leaving_atom": 88}, {"atoms": "Si2–N4", "group": "NH(Si)", "length_ang": 1.81, "bond_order": 0.61, "charge": -1.09, "hydrogen_bonds_accepted": 1, "angle_from_the_leaving_atom": 78}, {"atoms": "Si2–O10", "group": "OH", "length_ang": 1.642, "bond_order": 0.77, "charge": -0.9, "hydrogen_bonds_accepted": 0, "angle_from_the_leaving_atom": 93}], "other_changing_bonds": [{"atoms": "N4–H21", "length_ang": 1.293, "bond_order": 0.42}, {"atoms": "F7–H16", "length_ang": 1.466, "bond_order": 0.19}, {"atoms": "O8–H16", "length_ang": 1.026, "bond_order": 0.66}, {"atoms": "O8–H19", "length_ang": 1.516, "bond_order": 0.2}, {"atoms": "O9–H19", "length_ang": 1.035, "bond_order": 0.64}, {"atoms": "O9–H21", "length_ang": 1.226, "bond_order": 0.41}]}, {"point": "intermediate 6", "what": "an adduct", "molecules": "Si₂H₇N₂OF₂⁺ + F⁻ + 2 H₂O", "free_energy_at_25_C_kJ_per_mol": {"ωB97M-V": -24.5, "PBE0-D3(BJ)": -28.1, "r²SCAN-D4": -35.7, "LC-ωPBE-D3(BJ)": -29.4, "CCSD(T)": -16.3, "ωB97M-V in C-PCM": -20.1}, "energy_without_thermal_terms_by_ωB97M-V_kJ_per_mol": -91.6, "centre": "Si2", "centre's_charge": 1.96, "centre's_neighbours": [{"atoms": "Si2–N6", "group": "NH₂(Si), which leaves", "length_ang": 2.136, "bond_order": 0.34, "charge": -1.0, "hydrogen_bonds_accepted": 0}, {"atoms": "Si2–F1", "group": "F", "length_ang": 1.646, "bond_order": 0.57, "charge": -0.61, "hydrogen_bonds_accepted": 0, "angle_from_the_leaving_atom": 170}, {"atoms": "Si2–F3", "group": "F", "length_ang": 1.618, "bond_order": 0.62, "charge": -0.58, "hydrogen_bonds_accepted": 0, "angle_from_the_leaving_atom": 85}, {"atoms": "Si2–N4", "group": "NH₂(Si)", "length_ang": 1.851, "bond_order": 0.54, "charge": -1.0, "hydrogen_bonds_accepted": 0, "angle_from_the_leaving_atom": 77}, {"atoms": "Si2–O10", "group": "OH", "length_ang": 1.609, "bond_order": 0.85, "charge": -0.94, "hydrogen_bonds_accepted": 0, "angle_from_the_leaving_atom": 91}]}, {"point": "saddle 8", "what": "Between the two ends of its descents, Si2–F7 forms.", "unstable_mode_per_cm": "129i", "that_mode_mostly_changes": ["Si2–F7"], "free_energy_at_25_C_kJ_per_mol": {"ωB97M-V": -11.6, "PBE0-D3(BJ)": -5.8, "r²SCAN-D4": -17.1, "LC-ωPBE-D3(BJ)": -13.9, "CCSD(T)": -3.4, "ωB97M-V in C-PCM": -2.2}, "energy_without_thermal_terms_by_ωB97M-V_kJ_per_mol": -78.2, "centre": "Si2", "centre's_charge": 1.95, "centre's_neighbours": [{"atoms": "Si2–N6", "group": "NH₂(Si), which leaves", "length_ang": 1.898, "bond_order": 0.5, "charge": -0.98, "hydrogen_bonds_accepted": 0}, {"atoms": "Si2–F1", "group": "F", "length_ang": 1.626, "bond_order": 0.62, "charge": -0.58, "hydrogen_bonds_accepted": 0, "angle_from_the_leaving_atom": 139}, {"atoms": "Si2–F3", "group": "F", "length_ang": 1.65, "bond_order": 0.58, "charge": -0.6, "hydrogen_bonds_accepted": 0, "angle_from_the_leaving_atom": 90}, {"atoms": "Si2–N4", "group": "NH₂(Si)", "length_ang": 1.968, "bond_order": 0.44, "charge": -0.97, "hydrogen_bonds_accepted": 0, "angle_from_the_leaving_atom": 79}, {"atoms": "Si2–F7", "group": "F", "length_ang": 2.855, "bond_order": 0.06, "charge": -0.71, "hydrogen_bonds_accepted": 3, "angle_from_the_leaving_atom": 62}, {"atoms": "Si2–O10", "group": "OH", "length_ang": 1.639, "bond_order": 0.75, "charge": -0.91, "hydrogen_bonds_accepted": 0, "angle_from_the_leaving_atom": 107}]}, {"point": "intermediate 7", "what": "an adduct", "molecules": "Si₂H₇N₂OF₃ + 2 H₂O", "free_energy_at_25_C_kJ_per_mol": {"ωB97M-V": -118.8, "PBE0-D3(BJ)": -108.6, "r²SCAN-D4": -121.4, "LC-ωPBE-D3(BJ)": -118.1, "CCSD(T)": -112.6, "ωB97M-V in C-PCM": -115.6}, "energy_without_thermal_terms_by_ωB97M-V_kJ_per_mol": -190.8, "centre": "Si2", "centre's_charge": 1.94, "centre's_neighbours": [{"atoms": "Si2–N6", "group": "NH₂(Si), which leaves", "length_ang": 2.039, "bond_order": 0.39, "charge": -0.96, "hydrogen_bonds_accepted": 0}, {"atoms": "Si2–F1", "group": "F", "length_ang": 1.69, "bond_order": 0.51, "charge": -0.64, "hydrogen_bonds_accepted": 0, "angle_from_the_leaving_atom": 86}, {"atoms": "Si2–F3", "group": "F", "length_ang": 1.672, "bond_order": 0.54, "charge": -0.63, "hydrogen_bonds_accepted": 0, "angle_from_the_leaving_atom": 89}, {"atoms": "Si2–N4", "group": "NH₂(Si)", "length_ang": 2.023, "bond_order": 0.39, "charge": -0.97, "hydrogen_bonds_accepted": 0, "angle_from_the_leaving_atom": 78}, {"atoms": "Si2–F7", "group": "F", "length_ang": 1.68, "bond_order": 0.51, "charge": -0.64, "hydrogen_bonds_accepted": 0, "angle_from_the_leaving_atom": 86}, {"atoms": "Si2–O10", "group": "OH", "length_ang": 1.704, "bond_order": 0.63, "charge": -0.89, "hydrogen_bonds_accepted": 1, "angle_from_the_leaving_atom": 172}]}, {"point": "saddle 9", "what": "Between the two ends of its descents, Si2–N6 breaks.", "unstable_mode_per_cm": "62i", "that_mode_mostly_changes": ["Si2–N6"], "free_energy_at_25_C_kJ_per_mol": {"ωB97M-V": -108.7, "PBE0-D3(BJ)": -96.8, "r²SCAN-D4": -111.0, "LC-ωPBE-D3(BJ)": -104.7, "CCSD(T)": -103.6, "ωB97M-V in C-PCM": -107.4}, "energy_without_thermal_terms_by_ωB97M-V_kJ_per_mol": -175.4, "centre": "Si2", "centre's_charge": 1.98, "centre's_neighbours": [{"atoms": "Si2–N6", "group": "NH₂(Si), which leaves", "length_ang": 2.797, "bond_order": 0.09, "charge": -1.02, "hydrogen_bonds_accepted": 0}, {"atoms": "Si2–F1", "group": "F", "length_ang": 1.667, "bond_order": 0.54, "charge": -0.62, "hydrogen_bonds_accepted": 0, "angle_from_the_leaving_atom": 80}, {"atoms": "Si2–F3", "group": "F", "length_ang": 1.671, "bond_order": 0.54, "charge": -0.63, "hydrogen_bonds_accepted": 0, "angle_from_the_leaving_atom": 82}, {"atoms": "Si2–N4", "group": "NH₂(Si)", "length_ang": 1.906, "bond_order": 0.49, "charge": -0.97, "hydrogen_bonds_accepted": 0, "angle_from_the_leaving_atom": 69}, {"atoms": "Si2–F7", "group": "F", "length_ang": 1.653, "bond_order": 0.59, "charge": -0.61, "hydrogen_bonds_accepted": 0, "angle_from_the_leaving_atom": 82}, {"atoms": "Si2–O9", "group": "OH", "length_ang": 1.662, "bond_order": 0.69, "charge": -0.89, "hydrogen_bonds_accepted": 1, "angle_from_the_leaving_atom": 172}]}, "the products' complex"], "barrier_at_25_C_kJ_per_mol": {"ωB97M-V": 68.7, "PBE0-D3(BJ)": 56.7, "r²SCAN-D4": 53.6, "LC-ωPBE-D3(BJ)": 57.7, "CCSD(T)": 77.1, "ωB97M-V in C-PCM": 76.5}}, "net_reaction": {"about": "That bond's reaction with the neutral reagent, between separate molecules in the continuum with no explicit water, each at 1 mol/L but for water, which is pure. Against eight measured equilibria, ωB97M-V's net reactions are 28 kJ/mol (109%) too favourable for the four in which HF replaces a borate's OH, and 6 (47%) off on average for the rest. Against the NBS tables (Wagman et al., J. Phys. Chem. Ref. Data 11, Suppl. 2, 1982), ωB97M-V in SMD hydrates a lone HF 14 kJ/mol (43%) too weakly, and a water 4 kJ/mol (16%) too strongly, which by itself makes the side with HF too high.", "smiles": "F + F[Si]1(F)N[SiH2]N1 >> N[SiH2]N[Si](F)(F)F", "free_energy_at_25_C_kJ_per_mol": {"ωB97M-V": -123.0, "PBE0-D3(BJ)": -118.3, "r²SCAN-D4": -130.4, "LC-ωPBE-D3(BJ)": -117.3, "CCSD(T)": -124.0, "ωB97M-V in C-PCM": -122.6}, "energy_without_thermal_terms_by_ωB97M-V_kJ_per_mol": -158.9}, "other_saddles_or_held_points": {"about": "These are the structures' own B3LYP-D4 energies, with no thermal terms, above the reactants' complex. None is on the paths above.", "list": [{"between": ["intermediate 3", "an adduct"], "is_a_saddle": true, "energy_kJ_per_mol": -82.6, "changing_bonds_ang": ["Si–O 2.68"]}, {"between": ["intermediate 7", "an adduct"], "is_a_saddle": true, "energy_kJ_per_mol": -77.3, "changing_bonds_ang": ["N–H 1.55", "O–H 1.06", "O–H 1.28", "O–H 1.44", "O–H 1.06", "O–H 1.15"]}, {"between": ["intermediate 7", "an adduct"], "is_a_saddle": true, "energy_kJ_per_mol": -76.9, "changing_bonds_ang": ["N–H 1.55", "O–H 1.28", "O–H 1.06", "O–H 1.15", "O–H 1.06", "O–H 1.45"]}, {"between": ["intermediate 6", "an adduct"], "is_a_saddle": true, "energy_kJ_per_mol": -56.8, "changing_bonds_ang": ["Si–O 2.91"]}, {"between": ["an adduct", "a side reaction's product"], "is_a_saddle": true, "energy_kJ_per_mol": -49.7, "changing_bonds_ang": ["Si–N 2.00", "Si–F 2.19", "F–H 1.17", "O–H 1.02", "O–H 1.18"]}, {"between": ["intermediate 5", "an adduct"], "is_a_saddle": true, "energy_kJ_per_mol": -41.2, "changing_bonds_ang": ["Si–F 2.15", "F–H 1.20", "O–H 1.16", "O–H 1.02", "O–H 1.56"]}, {"between": ["intermediate 7", "intermediate 5"], "is_a_saddle": true, "energy_kJ_per_mol": -38.4, "changing_bonds_ang": ["Si–F 2.27", "F–H 1.10", "O–H 1.26"]}]}, "starts_in_the_search": 8820, "series": ["SiF₂ in a ring of NH and SiH₂, in which what changes is the ring's size", "SiF₂–NH in the ring SiF₂NH(SiH₂NH) with each etchant"], "structures_ang": {"the separate cluster": ["F 0.616 1.987 1.460", "Si 0.339 1.139 0.123", "F 0.647 2.247 -0.998", "N 1.138 -0.347 -0.027", "Si -0.368 -1.236 -0.133", "N -1.144 0.328 0.023", "H 2.111 -0.633 -0.057", "H -0.621 -2.175 0.982", "H -0.601 -1.925 -1.422", "H -2.117 0.614 0.051"], "the reactants' complex": ["F -2.458 0.684 -0.617", "Si -1.064 0.182 -1.231", "F -0.283 1.571 -1.411", "N -0.263 -1.043 -0.349", "Si -0.370 -2.158 -1.715", "N -1.109 -0.829 -2.586", "F -0.689 -1.112 2.592", "O 2.405 -0.056 0.232", "O -0.826 1.309 2.540", "O 1.433 2.198 1.443", "H -0.372 -1.265 0.644", "H -1.239 -3.330 -1.471", "H 0.934 -2.595 -2.257", "H -1.316 -0.686 -3.569", "H 1.834 1.427 0.967", "H 1.550 -0.455 -0.051", "H 2.892 0.104 -0.591", "H -0.756 -0.099 2.569", "H -1.581 1.606 2.008", "H 1.287 2.870 0.759", "H -0.008 1.678 2.095"], "saddle 1": ["F -0.425 2.117 2.170", "Si 0.098 1.490 0.783", "F 1.155 0.346 1.192", "N 0.946 2.716 -0.091", "Si -0.126 2.663 -1.448", "N -0.913 1.333 -0.603", "F -1.339 -0.189 1.580", "O -0.833 -2.249 0.572", "O -0.197 -1.220 -1.801", "O 1.367 -3.165 1.785", "H 1.826 3.193 0.074", "H -0.995 3.845 -1.660", "H 0.490 2.284 -2.741", "H -1.891 1.056 -0.611", "H -1.102 -1.198 1.113", "H -0.590 -1.996 -0.365", "H -0.003 -2.613 0.993", "H -0.802 -1.410 -2.535", "H -0.424 -0.305 -1.509", "H 1.615 -4.070 1.536", "H 2.145 -2.628 1.564"], "intermediate 1": ["F -0.476 2.548 1.866", "Si 0.023 1.255 0.968", "F 0.262 1.775 -0.580", "N 1.749 1.294 1.474", "Si 1.762 -0.253 2.188", "N 0.151 -0.427 1.525", "F -1.654 0.984 0.555", "O -2.457 0.440 -1.918", "O -0.469 -0.871 -2.735", "O 0.433 -2.019 -0.729", "H 2.445 2.024 1.375", "H 2.751 -1.232 1.664", "H 1.815 -0.341 3.673", "H -0.636 -0.941 1.918", "H -2.205 0.712 -1.002", "H -1.290 -0.293 -2.435", "H -2.603 1.266 -2.407", "H -0.078 -1.366 -1.868", "H 0.216 -0.264 -3.068", "H -0.055 -2.840 -0.556", "H 0.314 -1.449 0.092"], "saddle 2": ["F -0.468 2.546 1.872", "Si 0.024 1.262 0.957", "F 0.263 1.792 -0.586", "N 1.747 1.293 1.469", "Si 1.768 -0.266 2.152", "N 0.161 -0.445 1.466", "F -1.651 0.995 0.559", "O -2.500 0.446 -1.920", "O -0.424 -0.885 -2.704", "O 0.410 -1.994 -0.726", "H 2.433 2.038 1.406", "H 2.767 -1.228 1.615", "H 1.801 -0.387 3.635", "H -0.624 -0.940 1.887", "H -2.239 0.721 -1.011", "H -1.237 -0.325 -2.447", "H -2.654 1.271 -2.406", "H -0.015 -1.424 -1.723", "H 0.254 -0.268 -3.028", "H -0.110 -2.800 -0.570", "H 0.296 -1.402 0.105"], "intermediate 2": ["F -0.691 -1.953 0.133", "Si -1.531 -0.840 0.969", "F -2.986 -1.290 0.307", "N -1.620 0.823 0.494", "Si -0.258 1.525 1.287", "N 0.218 -0.140 1.731", "F -1.927 -1.364 2.457", "O -0.732 0.637 -2.405", "O 1.693 -0.656 -2.364", "O 2.517 -1.007 0.222", "H -2.463 1.264 0.132", "H 0.731 2.175 0.406", "H -0.546 2.350 2.477", "H 0.354 -0.334 2.728", "H 1.063 -0.491 1.232", "H -1.039 0.752 -1.483", "H -0.657 1.539 -2.754", "H 0.818 -0.195 -2.390", "H 2.241 -0.875 -0.720", "H 3.274 -0.414 0.346", "H 1.541 -1.507 -2.802"], "saddle 3": ["F -1.396 -1.612 -2.572", "Si -0.877 -0.274 -1.858", "F -1.129 0.790 -3.053", "N -1.730 0.398 -0.554", "Si -1.774 -0.701 0.801", "N -0.618 -1.802 0.119", "F 0.723 -0.284 -1.824", "O 0.200 2.519 0.510", "O 2.153 -1.483 1.160", "O 2.605 1.203 0.769", "H -2.387 1.162 -0.725", "H -3.099 -1.329 0.990", "H -1.317 -0.051 2.048", "H -0.898 -2.770 -0.044", "H 2.237 -1.629 2.114", "H 0.231 3.238 -0.140", "H -0.450 1.886 0.147", "H 2.319 -0.515 1.038", "H 0.344 -1.776 0.490", "H 3.107 1.337 -0.049", "H 1.757 1.692 0.634"], "the products' complex": ["F 3.058 0.371 1.199", "Si 1.956 -0.240 0.147", "F 3.205 -0.619 -0.948", "N 1.170 0.788 -1.008", "Si -0.260 1.683 -0.801", "N -1.682 0.569 -0.423", "F 0.710 0.158 1.287", "O -1.024 -2.167 -0.729", "O -1.783 0.315 2.445", "O 1.543 -1.857 0.339", "H 1.579 0.813 -1.942", "H -0.278 2.640 0.319", "H -0.632 2.326 -2.076", "H -2.541 0.842 -0.917", "H -0.907 -2.488 -1.636", "H -1.483 -0.433 -0.671", "H -0.118 -2.156 -0.344", "H -0.815 0.232 2.352", "H -1.916 1.126 2.959", "H -1.902 0.559 0.598", "H 2.118 -2.463 -0.151"], "saddle 4": ["F -1.698 -0.804 -0.171", "Si -0.442 -1.322 0.700", "F -1.031 -2.525 1.596", "N 0.670 -1.985 -0.482", "Si 2.037 -1.141 0.202", "N 0.870 -0.382 1.247", "F -1.566 -0.066 2.208", "O -0.373 2.225 -0.993", "O 0.014 -0.022 -2.551", "O -1.694 2.093 1.275", "H 0.650 -2.904 -0.917", "H 2.740 -0.222 -0.724", "H 3.042 -1.997 0.877", "H 0.929 0.350 1.945", "H -1.652 0.954 1.778", "H -0.225 1.409 -1.536", "H 0.513 2.578 -0.821", "H 0.254 -0.779 -1.964", "H 0.773 0.086 -3.144", "H -2.614 2.336 1.083", "H -1.199 2.118 0.392"], "intermediate 3": ["F -1.091 -1.682 -0.341", "Si -1.369 -0.937 1.076", "F -2.958 -0.838 1.415", "N -1.524 0.831 0.086", "Si -0.359 1.569 1.224", "N -0.153 -0.010 1.888", "F -1.163 -2.321 1.969", "O -0.490 0.667 -2.601", "O 1.791 -0.797 -2.219", "O 2.367 -0.970 0.467", "H -2.470 1.226 0.072", "H 0.818 2.132 0.535", "H -1.003 2.569 2.099", "H 0.302 -0.302 2.752", "H 1.596 -0.647 0.973", "H -1.197 0.787 -0.903", "H -0.206 1.528 -2.942", "H 0.347 0.150 -2.481", "H 2.000 -0.874 -1.256", "H 3.090 -0.371 0.710", "H 1.671 -1.709 -2.525"], "saddle 5": ["F -0.261 -2.169 -2.262", "Si -0.800 -1.220 -1.081", "F -1.224 0.147 -1.816", "N -2.178 -1.922 -0.329", "Si -1.422 -2.023 1.228", "N -0.059 -1.199 0.471", "F 1.217 1.864 3.372", "O 1.465 -0.227 -1.648", "O 0.004 1.563 1.282", "O 1.349 2.472 -0.942", "H -3.129 -2.082 -0.642", "H -1.105 -3.382 1.726", "H -2.077 -1.250 2.308", "H 0.934 -1.303 0.668", "H 0.727 1.734 2.501", "H 1.472 0.737 -1.450", "H 1.623 -0.285 -2.602", "H -0.054 0.604 1.048", "H 0.483 1.970 0.521", "H 0.844 3.034 -1.551", "H 2.189 2.938 -0.803"], "intermediate 4": ["F -2.372 -1.439 0.403", "Si -0.923 -0.728 0.180", "F 0.165 -1.398 1.188", "N -0.452 -1.690 -1.333", "Si -0.364 -0.226 -2.310", "N -0.553 0.640 -0.815", "F 1.706 -2.880 -1.215", "O -1.431 0.449 1.576", "O 0.411 2.003 2.418", "O 2.055 1.651 0.277", "H 0.773 -2.352 -1.245", "H -1.466 -0.070 -3.286", "H 0.936 -0.026 -2.985", "H -0.784 1.616 -0.639", "H -1.088 -2.435 -1.628", "H -1.877 0.041 2.338", "H -0.699 1.076 1.951", "H 1.123 1.908 1.731", "H 0.800 1.676 3.244", "H 2.718 0.949 0.375", "H 1.323 1.236 -0.225"], "saddle 6": ["F 0.972 -0.929 -2.335", "Si -0.233 -0.560 -1.284", "F -0.940 -2.069 -1.503", "N -1.650 0.345 -1.684", "Si -1.015 1.934 -1.479", "N 0.463 1.167 -0.924", "F 3.282 1.403 2.246", "O -0.486 -3.254 1.443", "O 0.986 1.046 1.532", "O 0.189 -1.071 0.338", "H -2.568 -0.012 -1.933", "H -1.695 2.759 -0.452", "H -0.852 2.747 -2.709", "H 1.339 1.415 -1.390", "H 2.326 1.267 1.954", "H -0.166 -3.284 2.360", "H -1.450 -3.354 1.509", "H 0.338 1.515 2.081", "H 0.758 1.270 0.446", "H -0.107 -1.958 0.776", "H 0.507 -0.376 1.008"], "intermediate 5": ["F 0.940 2.893 -0.401", "Si 1.024 1.274 -0.544", "F 1.873 1.286 -1.962", "N 2.161 0.417 0.418", "Si 1.508 0.310 2.000", "N 0.086 1.226 1.478", "F -2.085 -2.709 -0.807", "O -0.429 -1.835 -2.346", "O -2.358 -0.227 0.406", "O -0.338 0.606 -1.182", "H -0.819 0.746 1.510", "H 1.142 -1.050 2.452", "H 2.272 1.011 3.056", "H -0.281 -0.912 -2.012", "H 3.041 0.060 0.051", "H 0.426 -2.288 -2.261", "H -1.373 -2.382 -1.459", "H -0.040 2.159 1.879", "H -2.413 -1.146 0.071", "H -1.107 0.401 -0.591", "H -3.232 0.161 0.245"], "saddle 7": ["F -2.396 -1.397 -1.180", "Si -1.600 -0.760 0.130", "F -0.615 -2.040 0.277", "N -0.971 0.651 -0.813", "Si -0.418 1.665 0.534", "N -0.465 0.206 1.537", "F 1.985 -0.717 1.723", "O 2.729 -1.078 -0.627", "O 0.953 -0.170 -2.216", "O -2.962 -0.678 1.044", "H -1.599 1.022 -1.534", "H -1.413 2.668 0.948", "H 0.932 2.212 0.324", "H -0.851 0.287 2.483", "H 3.586 -0.639 -0.732", "H 2.448 -0.922 0.346", "H 0.509 -0.229 1.641", "H 1.323 0.569 -2.728", "H 1.703 -0.512 -1.589", "H -2.905 -0.387 1.965", "H 0.026 0.248 -1.531"], "intermediate 6": ["F 2.685 -1.321 -0.642", "Si 1.798 -0.031 -0.133", "F 2.963 1.045 -0.453", "N 0.556 -0.203 -1.494", "Si -0.258 1.411 -1.381", "N 0.551 1.677 0.158", "F -0.411 0.605 2.480", "O -1.243 -2.072 -0.680", "O -2.344 -0.681 1.347", "O 1.452 -0.580 1.340", "H -0.119 -0.996 -1.228", "H 0.243 2.301 -2.436", "H -1.715 1.252 -1.299", "H 1.067 2.555 0.274", "H 0.960 -0.482 -2.399", "H -0.815 -2.868 -0.330", "H -1.661 -1.626 0.108", "H -0.009 1.520 1.023", "H -1.623 -0.189 1.837", "H 0.728 -0.113 1.889", "H -2.807 -1.203 2.019"], "saddle 8": ["F 1.895 0.732 -0.220", "Si 0.400 0.868 -0.842", "F 0.198 2.386 -0.227", "N 0.385 -1.078 -1.134", "Si -1.395 -1.209 -1.086", "N -1.386 0.437 -0.366", "F -0.099 -0.108 1.794", "O 1.394 -2.145 1.330", "O 0.670 2.128 2.904", "O 0.405 1.156 -2.456", "H 0.866 -1.352 -1.999", "H -1.988 -1.198 -2.427", "H -1.882 -2.234 -0.157", "H -2.098 1.131 -0.622", "H 0.285 2.073 -2.747", "H 0.946 -2.955 1.615", "H 0.822 -1.394 1.659", "H 0.678 2.735 2.149", "H 0.385 1.262 2.506", "H -1.332 0.357 0.677", "H 0.852 -1.591 -0.350"], "intermediate 7": ["F -0.762 -0.590 2.336", "Si -0.995 0.142 0.831", "F -2.466 0.794 1.283", "N 0.950 -0.288 0.483", "Si 1.581 1.193 1.226", "N -0.055 1.759 1.642", "F -0.954 0.996 -0.615", "O -0.985 -1.898 -2.490", "O 1.464 -0.675 -2.365", "O -1.576 -1.266 0.066", "H 1.227 -1.161 0.942", "H 2.217 2.072 0.235", "H 2.382 0.918 2.428", "H -0.255 1.849 2.644", "H 1.154 -0.400 -0.531", "H -1.643 -1.471 -3.059", "H -1.257 -1.671 -1.562", "H 1.428 0.179 -2.822", "H 0.579 -1.088 -2.524", "H -1.684 -2.028 0.652", "H -0.351 2.634 1.199"], "saddle 9": ["F 1.025 0.899 -0.730", "Si 0.231 1.109 0.721", "F -0.191 0.970 2.332", "N -0.202 -0.742 0.579", "Si 1.300 -1.688 0.964", "N 2.367 -0.492 1.556", "F 1.291 2.315 1.116", "O -1.189 -1.304 -2.065", "O -1.118 1.867 0.115", "O -1.973 1.303 -2.439", "H -0.550 -0.955 -0.384", "H 1.772 -2.266 -0.305", "H 0.923 -2.688 1.978", "H 3.197 -0.223 1.030", "H -0.971 -0.974 1.219", "H -1.809 2.105 0.750", "H -1.495 -0.393 -2.298", "H 2.514 -0.367 2.557", "H -2.933 1.425 -2.497", "H -1.732 1.583 -1.525", "H -0.457 -1.486 -2.674"]}, "run_times": ["search by a learned potential (OrbMol-v2) plus a model of solvation, 3 runs (11 to 21 atoms): 93 to 968 s each on 16 vCPUs (AMD EPYC, Intel Xeon).", "convergence of saddles, with the descents to their ends, by B3LYP-D4 in C-PCM water, in PySCF, 18 runs (21 atoms): 172 to 1,350 s each on 8 vCPUs (AMD EPYC, Intel Xeon).", "relaxation of the lowest candidates by B3LYP-D4 in C-PCM water, in PySCF, 12 runs (21 atoms): 36 to 355 s each on 8 vCPUs (AMD EPYC, Intel Xeon).", "vibrations by B3LYP-D4 in C-PCM water, in PySCF, 18 runs (21 atoms): 363 to 629 s each on 16 vCPUs (AMD EPYC, Intel Xeon).", "def2-TZVPD single points in PySCF, in four functionals in SMD water, and in ωB97M-V also in C-PCM and a vacuum, 25 runs (2 to 21 atoms): 11 to 745 s each on 4 vCPUs (AMD EPYC, Intel Xeon).", "search by a learned potential (OrbMol-v2) plus a model of solvation, 2 runs (2 to 10 atoms): 11 to 167 s each on 4 vCPUs (AMD EPYC).", "relaxation of the lowest candidates by B3LYP-D4 in C-PCM water, in PySCF, 4 runs (2 to 12 atoms): 12 to 225 s each on 4 vCPUs (AMD EPYC, Intel Xeon).", "vibrations by B3LYP-D4 in C-PCM water, in PySCF, 4 runs (2 to 12 atoms): 7 to 232 s each on 4 vCPUs (AMD EPYC, Intel Xeon).", "ωB97M-V/def2-QZVPPD single point in SMD water, in PySCF, 18 runs (21 atoms): 217 to 364 s each on 8 vCPUs (AMD EPYC, Intel Xeon).", "ωB97M-V/def2-QZVPPD single point in SMD water, in PySCF, 2 runs (10 to 11 atoms): 45 to 94 s each on 4 vCPUs (AMD EPYC, Intel Xeon)."]}